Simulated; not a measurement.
{"formula": "Ag5Zn4Al", "space_group": "P4/mmm", "property": "orbital make-up of the electronic states", "method": {"name": "r²SCAN, with Löwdin's projections of the states", "program": "our DFT code", "known_error": "In our tests on 61 crystals, our DFT code and VASP agreed within 0.05 eV on a centre and 1 point on a share nine times in ten, but another choice of orbitals often changes a share by 10 to 60% of itself, and typically moves a centre by 0.1 eV, or by 0.3 for an early metal's d and 0.7 for a metal's p."}, "notes": ["Our DFT code projects the states on free atoms' orbitals, made orthogonal by Löwdin's method, and our own script averages over energy, so counts and shares are approximate.", "A shell's centre is the mean energy of the middle 80% of its filled states, over all its element's atoms, and its marks are the means around their 10% and 90% points. Its count includes its share of the bonds, so a formally empty shell has one too.", "In our tests against measurement (in arXiv:1505.05245 and arXiv:2007.11150), r²SCAN put the d states of Zn and Cd 1.6 to 3.2 eV too high.", "Energies are from the Fermi level, and states are counted down to −12 eV, or −17 for Zn 3d and Al 3p. A shell may have gaps between its marks, so its centre is a mean and needn't be a level. Weight in a distant band can pull a mark far out, and the centre too.", "Densities of states are of both spins, and are converged to about 5%, except beside narrow peaks and in dips. Those at the Fermi level are averaged over about 0.1 eV, so beside a steep edge they take in its tail."], "caution": "Some of these results are doubtful; see the notes after them.", "values": {"filled_shells": {"Ag 4d": {"electrons_per_atom": 9.8, "centre_eV": -5.63, "lower_mark_eV": -7.2, "upper_mark_eV": -4.5}, "Zn 3d": {"electrons_per_atom": 10.0, "centre_eV": -7.9, "lower_mark_eV": -8.2, "upper_mark_eV": -7.0}, "Al 3p": {"electrons_per_atom": 2.7, "centre_eV": -4.13, "lower_mark_eV": -8.1, "upper_mark_eV": -0.9}}, "states_at_the_fermi_level_per_eV_per_atom": 0.22, "mean_states_per_eV_per_atom_in_ranges_from_the_fermi_level": {"−1.5 to 0 eV": 0.26, "−0.3 to 0 eV": 0.23, "0 to 0.3 eV": 0.21, "0 to 1.5 eV": 0.2}, "shares_at_the_fermi_level_percent": {"Al 3p": 13, "Ag 4d": 8, "Zn 3d": 1, "the rest": 78}, "states_at_the_fermi_level_per_eV_per_atom_of_its_element": {"Ag 4d": 0.036, "Zn 3d": 0.004, "Al 3p": 0.29}}, "structure": {"cell": {"a": 3.176, "c": 15.458}, "sites": [["Ag", "1a", 0, 0, 0], ["Ag", "2g", 0, 0, 0.1986], ["Ag", "2g", 0, 0, 0.3981], ["Zn", "2h", 0.5, 0.5, 0.0989], ["Zn", "2h", 0.5, 0.5, 0.2963], ["Al", "1d", 0.5, 0.5, 0.5]], "relaxed_in": "r²SCAN", "starting_structure": "a calculated one, made by putting other elements into a structure from the Materials Project or the Crystallography Open Database and relaxing it with the learned potential PET-OMat"}, "ground_state": {"method": "r²SCAN", "program": "our DFT code", "energy_above_hull_meV_per_atom": 26, "magnetic_order": "none"}, "notes_on_the_results": {"notes": ["Within 1.5 eV of the Fermi level the density of states, per eV and atom and averaged over about 0.1 eV, is highest (0.29) at the lower end of that range. Within 1.5 eV of the Fermi level it is lowest (0.18) at +1.20 eV.", "The rest of the states lies in shells that aren't named, such as most elements' outer s, or in no orbital, as between the atoms. At the Fermi level it is so large that the named shells are a poor description. Most metals' empty p shells aren't projected on, so their neighbours' counts and shares take in part of that weight."]}, "run_times": {"this_property": ["Our DFT code, r²SCAN single point with density of states (10 atoms, 363 k-points, 2,205-point k-mesh for the density of states): 15 s on 16 vCPUs (AMD EPYC)."]}}